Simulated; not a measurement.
{"property": "adsorption energy", "adsorbate": "HCOOH", "adsorbate_name": "formic acid", "adsorbate_formula": "CH2O2", "surface": "bare Pd(111)", "series": ["Adsorption of HCOOH on the close-packed faces of bare metals, changing the metal"], "definition": "The energy of the slab with one adsorbate, less those of the relaxed clean slab and the free adsorbate, so that a negative one means binding. It has no zero-point, thermal or spin–orbit term.", "method": "Plane-wave PAW DFT, with a dipole correction and Gaussian smearing of 0.2 eV, extrapolated to none. r²SCAN+rVV10 relaxed the slabs at a cutoff of 570 eV with a shifted 2×2 mesh, and their energies are single points with a shifted 3×3 mesh. rev-vdW-DF2 and vdW-DF2 each relaxed the lowest structure and its references again, with no search of its own (so a looser form may be lower in it) and with the slab scaled to its own lattice, at 510 eV (570 for vdW-DF2). The free adsorbate is in a box, at Γ with 0.01 eV of smearing. The DFT code's cutoffs are the middle of a smooth edge, and its single points have its search for lower electronic states. The slab's runs have no spin, though r²SCAN+rVV10 would lower the clean one's free energy at this smearing by 0.43 eV by making it magnetic, which is probably an artefact.", "slab": "The slab was cut from the bulk crystal, with 4 atomic layers. The lowest 2 are held at the bulk's places. Its cell has 64 Pd, and one adsorbate on one side, which is 0.95 per nm².", "search": "The learned potential PET-MAD with D3 and another learned potential proposed poses from 208 starts and 48 further moves. DFT took a few steps in 10 trials, and went on to relax 2. The search was for the whole molecule, and didn't look for its reactions, whose products may lie much lower. Starts were put in contact, so a barrier may lie between the gas and a structure here.", "known_errors": "Against 16 measured energies of NH₃ and small organic molecules on Cu, Ag, Au and Pt, r²SCAN+rVV10 failed our check. It missed them by 0.22 eV on average (31% of their mean), always binding too strongly, and changes between like cases by 0.22 eV (42%). The other methods' errors in the energies were 11% in rev-vdW-DF2, 34% in vdW-DF2 and 55% in RPBE (4 cases). Against the RPA on its own structures, on Cu, Ru, Mo and TiN, r²SCAN+rVV10 bound molecules more strongly by 0.42 eV on average (44%, in 38 cases), and atoms and radicals by 0.45 eV (12%, in 17). rev-vdW-DF2 did so by 21% and 13%. In 70 random cases, two searches that were at least as thorough as this one differed by over 0.05 eV in five (by up to 1.2 eV, or about 50%), and in a sixth only one of them found a minimum with the molecule whole. So a lower structure is missed in a few per cent or more. In 25 cases, 1.3 to 2 times the area moved the energy by 0.02 eV on average (1%), and 0.19 at most. On ten metallic faces two more held layers moved CO's and O's energies by 0.06 eV on average (2%), and by 0.13 at most.", "adsorption_energy_eV": {"r²SCAN+rVV10": -0.81, "rev-vdW-DF2": -0.63, "vdW-DF2": -0.46}, "agreement": "The 3 functionals agree on the sign. They span 0.35 eV, or 43% of r²SCAN+rVV10's value.", "log10_of_the_desorption_rate_per_s": {"about": "Only an estimate, which takes the binding energy for the barrier. Its prefactor of 1e16 per second is assumed, and could be off by two or three powers of ten. Each 0.1 eV of error in the energy is about another, and r²SCAN+rVV10 mostly binds too strongly, so the true rate is probably higher, and may lie outside the range. A reaction may come first.", "150 °C": {"r²SCAN+rVV10": 6, "range_over_the_functionals": [6, 11]}, "300 °C": {"r²SCAN+rVV10": 9, "range_over_the_functionals": [9, 12]}}, "in_r²SCAN+rVV10": {"geometry": {"about": "A bond here is a distance within 0.4 Å of the sum of two covalent radii, or 0.3 Å with H.", "binding": "1 of its O is bonded to 1 Pd of the surface.", "bonds_to_the_surface": {"adsorbate O (which had bonds to 1 C) to surface Pd": {"ang": [2.2], "bond_index_ICOBI": [0.18]}}, "height_of_its_lowest_O_over_the_outermost_Pd_ang": 2.27, "its_most_changed_bonds_free_and_adsorbed_ang": {"C–O": [[1.343, 1.305], [1.197, 1.222]], "O–H": [[0.97, 1.007]], "C–H": [[1.098, 1.095]]}, "largest_move_in_the_slab_but_for_H_ang": {"Pd": 0.08}, "shortest_distance_to_its_periodic_images_ang": 9.04}, "parts_of_the_energy_eV": {"straining_the_slab": 0.02, "straining_the_adsorbate": 0.09, "joining_the_two_in_those_shapes": -0.92}, "rVV10's_term_within_the_whole_eV": -0.24, "bader_charges_e": {"net_on_the_adsorbate's_atoms": -0.01, "at_its_closest_bonds_before_and_after": {"adsorbate O (which had bonds to 1 C)": [-1.21, -1.19], "surface Pd": [-0.03, 0.13]}}, "dipole_of_the_free_adsorbate_debye": 1.55, "work_function_clean_and_covered_eV": [5.33, 4.74], "d_band_centre_of_the_clean_site_from_the_fermi_level_eV": {"Pd": -1.82}, "vibrations": {"about": "Harmonic and unscaled. The slab is fixed. Modes against the surface are rough, and those under 100 cm⁻¹ aren't listed.", "free_per_cm": [3706, 3030, 1809, 1400, 1300, 1117, 1044, 693, 631], "adsorbed_per_cm": [3072, 2932, 1669, 1393, 1324, 1177, 1028, 682, 671, 221, 200, 136], "change_of_zero_point_energy_on_adsorption_eV": 0.0}, "structure": {"about": "In Å, from the slab's nearest atom, with z along the outward normal.", "cell_ang": [[11.004, 0.0, 0.0], [-5.502, 9.529, 0.0], [0.0, 0.0, 24.0]], "adsorbate": ["O -0.03 -1.95 2.81", "C -0.03 -0.66 3.02", "O -0.02 0.23 2.19", "H -0.03 -2.13 1.82", "H -0.03 -0.42 4.09"], "nearest_atoms_of_the_slab": ["Pd 0.00 0.00 0.00", "Pd -1.38 -2.40 -0.09", "Pd 1.39 -2.40 -0.09", "Pd 0.00 -4.76 -0.08", "Pd -1.38 2.40 -0.09", "Pd 1.39 2.40 -0.09", "Pd -2.77 0.00 -0.09", "Pd 2.77 0.00 -0.09", "Pd -0.01 -1.56 -2.32", "Pd -2.75 -4.76 -0.08"]}}, "as_the_other_functionals_relaxed_it": {"rev-vdW-DF2": {"lattice_longer_by_percent": 0.6, "bond_from_its_O_to_Pd_ang": 2.23}, "vdW-DF2": {"lattice_longer_by_percent": 5.1, "bond_from_its_O_to_Pd_ang": 2.39}}, "orbital_levels_from_the_vacuum_eV": {"about": "An empty level within 1.2 eV of the vacuum is left out.", "r²SCAN+rVV10": {"free_adsorbate": {"highest_filled": -7.23}}}, "runs_below": "They are those on the slab with its adsorbate, and any that ran out of memory. The references' had like inputs, and are left out with their warnings. The first steps were stopped after six on purpose, which the DFT code can call a failure.", "run_times": ["relaxations with a learned potential, and not DFT (69 atoms): 29 s on one shared H100.", "search for poses with the learned potential PET-MAD-S 1.6.0 and D3 (69 atoms): 959 s on 16 vCPUs (Intel Xeon).", "r²SCAN+rVV10 first steps from several poses in the DFT code, 3 runs (69 atoms): 1,138 to 2,977 s each on 8 vCPUs (Intel Xeon).", "r²SCAN+rVV10 relaxation, 2 runs (69 atoms): 100 to 470 s each on 8 vCPUs (Intel Xeon).", "r²SCAN+rVV10 forces at displaced structures, for vibrations, in the DFT code (69 atoms): 4,060 s on 8 vCPUs (Intel Xeon).", "r²SCAN+rVV10 single point (69 atoms): 762 s on 8 vCPUs (AMD EPYC).", "rev-vdW-DF2 relaxation (69 atoms): 544 s on 8 vCPUs (Intel Xeon).", "rev-vdW-DF2 single point (69 atoms): 197 s on 8 vCPUs (Intel Xeon).", "vdW-DF2 relaxation (69 atoms): 575 s on 8 vCPUs (Intel Xeon).", "vdW-DF2 single point (69 atoms): 361 s on 8 vCPUs (Intel Xeon)."]}